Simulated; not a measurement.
{"title": "Diffusion of Ca through W, by vacancies", "series": ["Ca in elemental metals, on the host's site", "Guests in W, on the host's site"], "method": "Plane-wave PAW DFT in our DFT code, in a neutral periodic cell of the ideal crystal, of fixed size, at 0 K, with no zero-point energy or spin–orbit coupling. The learned potential PET-OMat-S 1.0 proposed starting structures, and gives none of the values. r²SCAN relaxed them with quicker settings: a 2×2×2 k-mesh, a smearing of 0.2 eV, coarser grids, larger cores for a host's late metals, and plane waves that fade out around 390 eV. r²SCAN's energies are single points at those structures, on a 5×5×5 mesh (interpolated from a coarser one) with that cutoff at 390 eV and a search for lower electronic and magnetic states, and are extrapolated from a smearing of 0.1 eV to none. PBEsol, RPBE and optB86b-vdW gave single points on the coarse mesh, with spin only where r²SCAN has moments and with those structures stretched to each one's own lattice, and take r²SCAN's correction for the mesh.", "search": "The potential found 3 forms and tried 21 paths between them. r²SCAN then made 4 relaxations, screened the saddles that could matter by single points, and made 2 climbing-image elastic bands, from bent starts. No saddle's vibrations were calculated. The search allows one vacancy, within 5.0 Å of the guest, and at most one host atom on a wrong site, so it leaves out clusters of vacancies. This is diffusion through the perfect lattice, while in a real film grain boundaries are often much faster.", "definitions": "The migration barrier is the highest saddle of the lowest path found on which the guest can travel without end, over the defect's lowest form. The pair has to travel as a whole, so the vacancy must also get round the guest, or leave it and come back. A binding energy is positive where the two attract. The activation energies are the highest saddle over the lone guest on its site, with and without the cost of making the vacancy, and hold at low temperature while few guests are paired. But where a vacancy costs less than the binding energy, most guests on these sites are paired in equilibrium, so the one with equilibrium vacancies counts from the pair, and equals the migration barrier. Clusters aren't allowed for. A guest that prefers another sort of site has to pay that difference too. A removed host atom joins the host. A relaxation volume is by how much the defect would swell a free crystal, and directions are on the conventional cell's three axes.", "known_errors": "Against measurements, the main method's activation energies were 7% off on average (0.23 eV, and at worst 32% too low, for Pt in Pt) for self-diffusion in 9 metals, and 6% off on average (0.22 eV, and at worst 17% too high, for Al in Zr) for 14 solutes in Ni, W, Ti and Zr. Differences between guests in one host were off by 0.28 eV, which is 74% of their mean size, and 10 of the 11 over 0.3 eV had the right sign. That misses our mark for the differences. The barrier wasn't checked apart from the other terms. In tests, a final mesh 1.6 times as dense moved 9 barriers by 0.01 eV on average (0.4% of their size, and 0.03 eV at most), and 21 vacancies' formation energies by 0.03 eV on average (1.4% of their size, and 0.13 eV at most). Cells of twice the size moved 14 barriers by 0.09 eV on average (3.0% of their size, and 0.39 eV at most), and 12 vacancies' formation energies by 0.07 eV on average (2.3% of their size, and 0.29 eV at most). VASP in our DFT code's place moved 7 barriers by 0.01 eV on average (0.3% of their size, and 0.02 eV at most), and 4 vacancies' formation energies by 0.01 eV on average (0.3% of their size, and 0.02 eV at most). The search can miss a lower path or form. Of 53 routes that a test searched again, twice as hard and with other potentials, 4 ended with a saddle or a resting form over 0.1 eV lower, and 2 with one that much higher, by up to 23% of the barrier. Binding energies are less sure in proportion. The denser mesh moved 7 of them by 0.03 eV on average (9% of their size, and 0.06 eV at most), and the larger cells moved 10 by 0.04 eV (10%, and 0.14 eV at most).", "host": {"name": "W", "structure": "body-centred cubic", "space_group": "Im-3m (229)", "r²SCAN lattice constants, Å": [3.169, 3.169, 3.169], "r²SCAN bulk modulus, GPa": 319, "supercell": "108 sites, at least 13.44 Å from their images"}, "values": {"migration barrier, eV": {"r²SCAN": 2.04, "PBEsol": 1.93, "RPBE": 1.84, "optB86b-vdW": 1.88}, "vacancy's formation energy, eV": {"r²SCAN": 3.61, "PBEsol": 3.41, "RPBE": 3.24, "optB86b-vdW": 3.27}, "activation energy with equilibrium vacancies, eV": {"r²SCAN": 5.05, "PBEsol": 4.85, "RPBE": 4.52, "optB86b-vdW": 4.7}, "binding energy of the lowest pair, eV": {"r²SCAN": 0.6, "PBEsol": 0.49, "RPBE": 0.55, "optB86b-vdW": 0.45}, "activation energy at a fixed concentration of vacancies, eV": {"r²SCAN": 1.44, "PBEsol": 1.44, "RPBE": 1.28, "optB86b-vdW": 1.42}, "r²SCAN binding energy of a pair 4.48 Å apart, partly with the quicker settings, eV": -0.04, "the path's highest hop that moves the guest": {"in which": "the guest moves 1.96 Å", "its top over the lowest pair, eV": {"r²SCAN": 0.38, "PBEsol": 0.39, "RPBE": 0.35, "optB86b-vdW": 0.4}}, "directions": "That barrier is for travel in all three dimensions.", "agreement": "r²SCAN, PBEsol, RPBE and optB86b-vdW put the migration barrier from 1.84 to 2.04 eV, a spread of 10% of r²SCAN's value."}, "rates": {"about": "Each is log₁₀ of a rate in s⁻¹, as ν exp(−E/kT) with that functional's energy. ν is 2.8 THz, the frequency in a sine-shaped well of the limiting hop's r²SCAN height, length and mass. That leaves out the entropy and the number of equivalent hops, which can add two or more decades, and an error of 0.1 eV is 0.75 decades at 400 °C.", "one pair's passages over the highest saddle": {"100 °C": {"r²SCAN": -15.1, "PBEsol": -13.6, "RPBE": -12.4, "optB86b-vdW": -12.9}, "400 °C": {"r²SCAN": -2.8, "PBEsol": -2.0, "RPBE": -1.3, "optB86b-vdW": -1.6}, "800 °C": {"r²SCAN": 2.9, "PBEsol": 3.4, "RPBE": 3.8, "optB86b-vdW": 3.6}}, "one guest atom's, with equilibrium vacancies": {"100 °C": {"r²SCAN": -55.7, "PBEsol": -53.1, "RPBE": -48.7, "optB86b-vdW": -51.0}, "400 °C": {"r²SCAN": -25.4, "PBEsol": -23.9, "RPBE": -21.4, "optB86b-vdW": -22.7}, "800 °C": {"r²SCAN": -11.3, "PBEsol": -10.3, "RPBE": -8.8, "optB86b-vdW": -9.6}}}, "the lowest form, in r²SCAN": {"form": "The guest is on a site of W, 0.39 Å from its centre. Empty site: W (2.4 Å from the guest).", "guest's nearest atoms' distances, Å": {"W": [2.76, 2.76, 2.76, 2.93, 2.93, 2.93, 3.01, 3.02, 3.02, 3.13, 3.39, 3.39, 3.39]}, "guest's Bader charge, e": 1.12, "guest's Bader volume, Å³": 11.0, "guest's moment, μB": 0.0, "relaxation volume, Å³": 0.8, "atoms around the guest (x y z from it, Å)": "W -1.42 1.89 -1.42; W -1.42 -1.42 1.89; W 1.89 -1.42 -1.42; W 1.83 -1.40 1.82; W 1.83 1.82 -1.40; W -1.39 1.83 1.83; W -2.99 0.24 0.24; W 0.25 -3.00 0.24; W 0.25 0.24 -3.00; W 1.81 1.81 1.81; W 0.23 3.38 0.22; W 0.23 0.22 3.38; W 3.38 0.22 0.22"}, "the highest saddle, in r²SCAN": {"on a hop in which": "an atom of W moves 2.64 Å", "that atom's nearest atoms' distances, Å": {"W": [2.64, 2.69, 2.69, 2.73, 2.73, 2.77, 3.18, 3.18], "Ca": [3.1]}, "guest's nearest atoms' distances, Å": {"W": [2.78, 2.78, 2.78, 2.85, 2.86, 2.86, 2.93, 3.1, 3.1, 3.15, 3.15, 3.25, 3.25, 3.25]}, "guest's Bader charge, e": 1.1, "guest's Bader volume, Å³": 10.4, "guest's moment, μB": 0.0, "relaxation volume, Å³": 1.4, "atoms around the guest (x y z from it, Å)": "W -1.54 -1.72 -1.54; W -1.55 1.54 1.72; W 1.72 1.54 -1.55; W 1.70 1.53 1.70; W 1.71 -1.71 -1.53; W -1.53 -1.71 1.71; W 1.69 -1.69 1.69; W -2.09 0.93 -2.09; W 0.08 3.10 0.08; W -3.14 -0.13 0.14; W 0.14 -0.13 -3.14; W 0.09 -3.25 0.08; W 0.09 -0.09 3.25; W 3.25 -0.09 0.08"}, "path": {"about": "Energies here are r²SCAN's with the quicker settings, over form A, which is the lowest with the final ones. These hops can be repeated without end, and each round advances the guest by 0.91 Å along [1 -1 1] on average.", "forms": {"A": {"energy, eV": 0.0, "form": "The guest is on a site of W, 0.39 Å from its centre. Empty site: W (2.4 Å from the guest)."}, "B": {"energy, eV": 0.64, "form": "The guest is on a site of W, 0.02 Å from its centre. Empty site: W (4.5 Å from the guest)."}}, "hops": [{"from": "A", "to": "B", "in which": "an atom of W moves 2.64 Å", "top, eV": 2.03}, {"from": "B", "to": "A", "in which": "an atom of W moves 2.64 Å", "top, eV": 2.03}, {"from": "A", "to": "A", "in which": "the guest moves 1.96 Å", "top, eV": 0.4}]}, "run_times": ["r²SCAN relaxation of the perfect supercell, in our DFT code (108 atoms): 88 s on 16 vCPUs (AMD EPYC).", "r²SCAN single points at the full cutoff, on the fine mesh with a search for lower electronic states, and on the coarse mesh, in our DFT code, 2 runs (107 to 108 atoms): 677 to 700 s each on 16 vCPUs (AMD EPYC).", "single points in PBEsol, RPBE, optB86b-vdW, in our DFT code, 2 runs (107 to 108 atoms): 167 to 211 s each on 8 vCPUs (AMD EPYC).", "relaxations of a reference crystal or molecule in each functional, in our DFT code, 4 runs (1 to 4 atoms): 4 to 15 s each on 8 vCPUs (AMD EPYC, Intel Xeon 6975P-C).", "a search for forms and paths with the learned potential PET-OMat-S 1.0, which only proposes structures (107 atoms): 144 s on 8 vCPUs (Intel Xeon).", "a stretch of the search for the lowest path, which is many r²SCAN relaxations and elastic bands, in our DFT code (107 atoms): 51 s on one H100.", "r²SCAN single points at the full cutoff, on the fine mesh with a search for lower electronic states, and on the coarse mesh, in our DFT code, 4 runs (107 to 108 atoms): 36 to 52 s each on one H100.", "single points in PBEsol, RPBE, optB86b-vdW, in our DFT code, 2 runs (107 to 108 atoms): 11 to 21 s each on one H100.", "a search for single sites' forms with the learned potential PET-OMat-S 1.0, which only proposes structures, 2 runs (107 to 108 atoms): 51 to 94 s each on 4 vCPUs (AMD EPYC).", "r²SCAN relaxations of one site, in our DFT code, 2 runs (107 to 108 atoms): 180 to 191 s each on 8 vCPUs (AMD EPYC, AMD EPYC 9755)."]}